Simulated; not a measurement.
{"formula": "Pt8InGa2", "space_group": "C2/m", "property": "optical response and colour of a metal", "method": {"name": "r²SCAN", "program": "dft", "known_error": "In our tests on 21 metals, its reflectance near 633 nm missed the measured one by 4 percentage points in the median, but by 19 to 28 in copper, TiN and AuAl₂, and in an earlier test by 38 in VN."}, "notes": ["The spectrum is that of independent particles, without local fields or spin–orbit coupling. The free electrons' damping isn't calculated, but taken as 0.1 eV. The transitions between bands are smeared by 0.1 eV, and their lifetimes, which would smooth peaks and dips, are left out.", "A reflectance is a flat surface's at normal incidence, and the colour is that of its mirror reflection in daylight. They and ε are means over polarisations. The film is free-standing and has that mean ε, and the sunlight is AM1.5G. The sphere is far smaller than the wavelength, and a value for a range is a mean over photon energy.", "The lowest plasmon is taken as the first energy at which ε₁ rises through zero with an ε₂ under 2, or under 5 if that zero is sharp. The strongest peak of energy loss can lie far higher. Over 8 eV ε₁ often grazes zero, so the plasmon can be many eV wide, and another zero could have counted. Its energy hasn't been tested against measurement."], "structure": {"cell": {"a": 14.319, "b": 3.965, "c": 6.38, "beta": 108.71}, "sites": [["Pt", "4i", 0.0957, 0, 0.4729], ["Pt", "4i", 0.1781, 0, 0.934], ["Pt", "4i", 0.3413, 0, 0.7576], ["Pt", "4i", 0.4577, 0, 0.2714], ["In", "2a", 0, 0, 0], ["Ga", "4i", 0.2854, 0, 0.3354]], "relaxed_in": "r²SCAN", "starting_structure": "a calculated one from the Alexandria database"}, "values": {"unscreened_plasma_energy_of_free_electrons_eV": 3.91, "least_unscreened_plasma_energy_over_polarisations_eV": 3.5, "polarisation_of_plasmon_and_onset": "in the direction in which the crystal conducts best", "lowest_plasmon_eV": 20.82, "interband_onset_eV": null, "reflectance_percent": {"450 nm": 54, "550 nm": 59, "633 nm": 61, "650 nm": 62}, "permittivity_at_633_nm": {"ε1": -6.7, "ε2": 21}, "interband_ε2": {"0.5 eV": 81, "0.75 eV": 58, "1 eV": 45, "1.25 eV": 37, "1.5 eV": 31, "2 eV": 21, "3 eV": 12, "5 eV": 6.8}, "plasmonic_quality_−ε1/ε2_at_633_nm": 0.32, "colour_CIELAB": {"L*": 81, "a*": 0, "b*": 5, "C*": 5}, "sunlight_absorbed_by_an_opaque_piece_percent": 36, "daylight_through_a_10_nm_film_percent": 23, "width_of_hyperbolic_range_eV": 0.0, "absorption_of_a_small_sphere_in_water_um2_per_um3": {"400 to 700 nm": 17, "700 to 1350 nm": 4.2}, "mean_interband_ε2_from_800_to_2500_nm": 48}, "ground_state": {"method": "r²SCAN", "program": "dft", "energy_above_hull_meV_per_atom": 80, "magnetic_order": "none"}, "notes_on_the_results": {"notes": ["The free electrons' plasma energy is 3.91 eV (4.5 at 13° from c, 3.7 along b and 3.5 at 32° from a). The plasmon is given for light polarised in the direction in which the crystal conducts best. That polarisation's ε₁ first rises through zero at 4.47 eV, but with an ε₂ of 7.1 that is too damped to count as a plasmon. The lowest zero that is sharp, or has little loss, is the plasmon at 20.82 eV.", "For light polarised in the direction in which the crystal conducts best, the ε₂ of the transitions between bands is already over 1 at 0.3 eV, the lowest energy that is looked at, so no onset is given. A clear window, in which it stays under 1 just above the plasmon, is looked for only where the plasmon lies under 5 eV.", "At 633 nm, depending on the polarisation, the reflectance runs from 58 to 63%, a contrast of 5 points.", "The absorption of a small sphere of it in water has no strong, clear peak between 0.5 and 5 eV, but rises to 56 μm² per μm³ by 5 eV. The sphere's plasmon needs ε₁ near −3.5 and a small ε₂.", "From 6.83 eV to 7.58 eV, ε₁ is negative for one polarisation and positive for another, and that is the widest of several such stretches. But to count as hyperbolic it has to be larger in size than ε₂ in both, and no such range is 0.05 eV wide. Within that stretch it comes nearest at 7.25 eV, where ε is −0.39 + 6.8i at 8° from a and 0.39 + 6.9i nearly perpendicular to the ab plane."]}, "run_times": {"this_property": ["r²SCAN single point with independent-particle optics (11 atoms, 384 k-points, 187 bands, k·p interpolation between the k-points): 56 s on 16 vCPUs (AMD EPYC)."]}}